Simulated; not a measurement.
{"formula": "MgNi6Al8", "space_group": "R-3", "property": "orbital make-up of the electronic states", "method": {"name": "r²SCAN, with Löwdin's projections of the states", "program": "our DFT code", "known_error": "In our tests on 61 crystals, our DFT code and VASP agreed within 0.05 eV on a centre and 1 point on a share nine times in ten, but another choice of orbitals often changes a share by 10 to 60% of itself, and typically moves a centre by 0.1 eV, or by 0.3 for an early metal's d and 0.7 for a metal's p."}, "notes": ["Our DFT code projects the states on free atoms' orbitals, made orthogonal by Löwdin's method, and our own script averages over energy, so counts and shares are approximate.", "A shell's centre is the mean energy of the middle 80% of its filled states, over all its element's atoms, and its marks are the means around their 10% and 90% points. Its count includes its share of the bonds, so a formally empty shell has one too.", "Energies are from the Fermi level, and states are counted down to −12 eV, or −17 for Al 3p. A shell may have gaps between its marks, so its centre is a mean and needn't be a level. Weight in a distant band can pull a mark far out, and the centre too.", "Densities of states are of both spins, and are converged to about 5%, except beside narrow peaks and in dips. Those at the Fermi level are averaged over about 0.1 eV, so beside a steep edge they take in its tail.", "The rest of the states lies in shells that aren't named, such as most elements' outer s, or in no orbital, as between the atoms. Most metals' empty p shells aren't projected on, so their neighbours' counts and shares take in part of that weight."], "structure": {"cell": {"a": 7.009, "c": 14.601}, "sites": [["Mg", "3a", 0, 0, 0], ["Ni", "18f", 0.0002, 0.3408, 0.9506], ["Al", "6c", 0, 0, 0.3338], ["Al", "18f", -0.0003, 0.3325, 0.7841]], "relaxed_in": "r²SCAN", "starting_structure": "a calculated one from the Alexandria database"}, "values": {"filled_shells": {"Ni 3d": {"electrons_per_atom": 9.0, "centre_eV": -2.2, "lower_mark_eV": -3.7, "upper_mark_eV": -1.1}, "Al 3p": {"electrons_per_atom": 2.3, "centre_eV": -3.58, "lower_mark_eV": -7.5, "upper_mark_eV": -0.7}}, "states_at_the_fermi_level_per_eV_per_atom": 0.27, "mean_states_per_eV_per_atom_in_ranges_from_the_fermi_level": {"−1.5 to 0 eV": 0.61, "−0.3 to 0 eV": 0.32, "0 to 0.3 eV": 0.27, "0 to 1.5 eV": 0.22}, "shares_at_the_fermi_level_percent": {"Al 3p": 44, "Ni 3d": 38, "the rest": 19}, "states_at_the_fermi_level_per_eV_per_atom_of_its_element": {"Ni 3d": 0.25, "Al 3p": 0.22}}, "ground_state": {"method": "r²SCAN", "program": "our DFT code", "energy_above_hull_meV_per_atom": 53, "magnetic_order": "none"}, "notes_on_the_results": {"notes": ["Within 1.5 eV of the Fermi level the density of states, per eV and atom and averaged over about 0.1 eV, is highest (1.87) at the lower end of that range. Within 1.5 eV of the Fermi level it is lowest (0.18) at +1.35 eV."]}, "run_times": {"this_property": ["Our DFT code, r²SCAN single point with density of states (15 atoms, 7×7×7 k-mesh, 12×12×12 k-mesh for the density of states): 35 s on 16 vCPUs (AMD EPYC)."]}}